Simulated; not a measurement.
{"formula": "Hf6Co23", "space_group": "Fm-3m", "property": "a calculation that gave no result", "of": {"calculation": "the Boltzmann equation for a magnet"}, "method": {"name": "An attempt at harmonic phonons and their coupling to each spin's electrons by linear response in PBEsol, without spin–orbit coupling, and then at the Boltzmann equation", "program": "dft"}, "notes": ["The remaining notes are on the crystal's structure and ground state.", "r²SCAN can give a metal moments that are too large, or that the real one lacks, and can choose the wrong order."], "structure": {"cell": {"a": 11.414}, "sites": [["Hf", "24e", 0.2902, 0, 0], ["Co", "4a", 0, 0, 0], ["Co", "24d", 0, 0.25, 0.25], ["Co", "32f", 0.1218, 0.1218, 0.1218], ["Co", "32f", 0.3265, 0.3265, 0.3265]], "relaxed_in": "r²SCAN", "starting_structure": "a calculated one from the Materials Project"}, "ground_state": {"method": "r²SCAN", "program": "dft", "energy_above_hull_meV_per_atom": 0, "magnetic_order": "ferromagnetic"}, "notes_on_the_results": {"notes": ["No value is given. The calculation couldn't be completed. No larger mesh was tried, by our limits on a calculation's memory and time. For the linear response, the crystal was first relaxed again in PBEsol, where its volume is 3.8% smaller. The moments within its atoms' spheres are 28% below the ground state's, and its net moment is 25.32 μB per formula unit, against the ground state's 33.35."]}, "run_times": {"this_calculation": ["PBEsol single point (29 atoms, 3×3×3 k-mesh, spin-polarised): 26 s on 4 vCPUs (Intel Xeon).", "PBEsol single point (29 atoms, 7×7×7 k-mesh, spin-polarised): 71 s on 16 vCPUs (Intel Xeon).", "PBEsol relaxation (29 atoms, 5×5×5 k-mesh, spin-polarised, 6 steps): 21 s on 16 vCPUs (AMD EPYC).", "PBEsol DFPT electron–phonon coupling with its ground state and Boltzmann resistivity, stopped by an error (29 atoms, 108 k-points, 4-point q-mesh, spin-polarised): 6.0 h on 60 vCPUs (Intel Xeon).", "Together these used 361 vCPU-hours."]}}